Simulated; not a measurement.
{"formula": "Li(H2SeO3)(HSeO3)", "space_group": "Pc", "property": "the band gap in the modified Becke–Johnson potential, a semilocal stand-in for a hybrid", "method": {"name": "the mBJ potential, starting from the crystal as relaxed in r²SCAN", "program": "VASP 6.6.1", "run_in": "mBJ", "in_general": "Tran and Blaha's potential (2009) is made for gaps. It is self-consistent on the ground state's structure and magnetic order, without spin–orbit coupling. In our tests against measured gaps, it erred by 0.2 eV without bias for 29 common s–p semiconductors, where r²SCAN was 0.55 too low. mBJ averaged 0.7 too low for wide-gap insulators, 0.4 for empty d shells and 1.3 for copper(I). Open d shells can be far off. VASP gives the potential and its levels, and our own scripts find the band edges.", "caveats": ["The authors of mBJ fitted its two parameters to the measured band gaps of 23 solids, and this crystal may have been among them."]}, "structure": {"cell": {"a": 5.46, "b": 7.935, "c": 7.137, "beta": 122.91}, "sites": [["Li", "2a", 0, 0.2395, 0], ["H", "2a", 0.0072, 0.392, 0.6063], ["H", "2a", 0.4996, 0.2269, 0.5605], ["H", "2a", 0.9039, 0.1485, 0.3317], ["Se", "2a", 0.33, 0.1008, 0.7752], ["Se", "2a", 0.6149, 0.3935, 0.2282], ["O", "2a", 0.0764, 0.0247, 0.5226], ["O", "2a", 0.171, 0.2724, 0.8038], ["O", "2a", 0.4164, 0.2904, 0.3009], ["O", "2a", 0.5792, 0.2045, 0.7204], ["O", "2a", 0.8094, 0.2291, 0.1973], ["O", "2a", 0.9015, 0.4801, 0.4811]], "relaxed_in": "r²SCAN", "starting_structure": "a measured one, of the deuterated compound, from the Crystallography Open Database"}, "values": {"band_gap_in_mBJ_in_eV": 5.67, "excess_of_the_least_direct_gap_over_the_band_gap_in_mBJ_in_eV": 0.07}, "notes_on_the_results": {"notes": ["Band gap in mBJ, by VASP, on the structure that r²SCAN gave: 5.67 eV, indirect, from the zone-boundary point k = (0.5, 0, 0) to the zone-boundary point k = (0.5, 0.5, 0). The least direct gap is 5.74 eV, at the zone-boundary point k = (0.5, 0.5, 0). Here k is in the reciprocal axes of the conventional cell.", "The potential's strength c, which follows from the cell's mean of |∇ρ|/ρ, is 1.44. Becke and Johnson's own potential has c = 1.", "Band gap in r²SCAN itself, by our DFT code in the ground state: 4.80 eV, indirect, from the zone-boundary point k = (0.5, 0, 0) to the zone-boundary point k = (0.5, 0.5, 0)."]}, "run_times": {"this_calculation": ["VASP, mBJ ground state and band-edge search (24 atoms, 40 k-points): 5.3 min on 16 vCPUs (AMD EPYC)."]}}